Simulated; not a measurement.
{"formula": "Zr3NiSi3", "space_group": "C2/m", "property": "orbital make-up of the electronic states", "method": {"name": "r²SCAN, with Löwdin's projections of the states", "program": "our DFT code", "known_error": "In our tests on 61 crystals, our DFT code and VASP agreed within 0.05 eV on a centre and 1 point on a share nine times in ten, but another choice of orbitals often changes a share by 10 to 60% of itself, and typically moves a centre by 0.1 eV, or by 0.3 for an early metal's d and 0.7 for a metal's p."}, "notes": ["Our DFT code projects the states on free atoms' orbitals, made orthogonal by Löwdin's method, and our own script averages over energy, so counts and shares are approximate.", "A shell's centre is the mean energy of the middle 80% of its filled states, over all its element's atoms, and its marks are the means around their 10% and 90% points. Its count includes its share of the bonds, so a formally empty shell has one too.", "Energies are from the Fermi level, and states are counted down to −12 eV, or −17 for Zr 4d and Si 3p. A shell may have gaps between its marks, so its centre is a mean and needn't be a level. Weight in a distant band can pull a mark far out, and the centre too.", "Densities of states are of both spins, and are converged to about 5%, except beside narrow peaks and in dips. Those at the Fermi level are averaged over about 0.1 eV, so beside a steep edge they take in its tail.", "The rest of the states lies in shells that aren't named, such as most elements' outer s, or in no orbital, as between the atoms. Most metals' empty p shells aren't projected on, so their neighbours' counts and shares take in part of that weight."], "structure": {"cell": {"a": 9.854, "b": 3.853, "c": 12.945, "beta": 110.13}, "sites": [["Zr", "4i", 0.0219, 0, 0.3786], ["Zr", "4i", 0.1062, 0, 0.9205], ["Zr", "4i", 0.2472, 0, 0.227], ["Ni", "4i", 0.2609, 0, 0.6026], ["Si", "4i", 0.3621, 0, 0.4567], ["Si", "4i", 0.3861, 0, 0.924], ["Si", "4i", 0.4643, 0, 0.7647]], "relaxed_in": "r²SCAN", "starting_structure": "a calculated one from the Alexandria database"}, "values": {"filled_shells": {"Zr 4d": {"electrons_per_atom": 3.2, "centre_eV": -2.27, "lower_mark_eV": -6.3, "upper_mark_eV": -0.4}, "Ni 3d": {"electrons_per_atom": 8.9, "centre_eV": -2.45, "lower_mark_eV": -3.9, "upper_mark_eV": -1.0}, "Si 3p": {"electrons_per_atom": 3.0, "centre_eV": -3.55, "lower_mark_eV": -6.7, "upper_mark_eV": -1.4}}, "states_at_the_fermi_level_per_eV_per_atom": 0.44, "mean_states_per_eV_per_atom_in_ranges_from_the_fermi_level": {"−1.5 to 0 eV": 0.63, "−0.3 to 0 eV": 0.45, "0 to 0.3 eV": 0.43, "0 to 1.5 eV": 0.42}, "shares_at_the_fermi_level_percent": {"Zr 4d": 68, "Ni 3d": 15, "Si 3p": 10, "the rest": 7}, "states_at_the_fermi_level_per_eV_per_atom_of_its_element": {"Zr 4d": 0.7, "Ni 3d": 0.45, "Si 3p": 0.1}}, "ground_state": {"method": "r²SCAN", "program": "our DFT code", "energy_above_hull_meV_per_atom": 0, "magnetic_order": "none"}, "notes_on_the_results": {"notes": ["Within 1.5 eV of the Fermi level the density of states, per eV and atom and averaged over about 0.1 eV, is highest (0.91) at −1.25 eV. Within 1.5 eV of the Fermi level it is lowest (0.29) at +0.60 eV."]}, "run_times": {"this_property": ["Our DFT code, r²SCAN single point with density of states (14 atoms, 10×10×10 k-mesh, 19×19×19 k-mesh for the density of states): 3.5 min on 16 vCPUs (AMD EPYC)."]}}